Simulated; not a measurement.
{"material": "amorphous Al₀.₇Pr₀.₃O₁.₅ on 4H-SiC", "family": "amorphous insulators on GaN and silicon carbide", "design": {"channel": "4H-SiC", "host": "Al", "guest": "Pr", "share": 0.3, "nitrogen": 0}, "what": "one periodic stack of amorphous Al₀.₇Pr₀.₃O₁.₅ and 4H-SiC(0001), with two interfaces", "formula": "Al28Pr12C120H24O72Si120", "method": "Quenched from the melt with the learned potential PET-MAD, and partly relaxed in r²SCAN (our DFT code) with the channel's inner planes held. The barriers use this stack's line-up, HSE06 edges for the channel, and dielectric-dependent PBE0 edges for the vibrating glass. The channel is two mirrored halves, whose backs are capped with hydrogen and face each other across a gap.", "check_against_measurements": {"summary": "Barriers for holes were compared with 18 photoemission values from three groups, mostly of simple oxides on GaN. A change of insulator within one group's values was 0.63 eV off, against 1.03 eV for predicting no change, but among the metal oxides alone it was hardly better than predicting no change. Barriers for electrons failed the same check (1.6 eV off, no better than no change), and oxynitrides, the interface's own dipole and the other properties are unchecked.", "properties": {"barrier for holes": {"bar": "missed, with an error in a change of 0.63 eV, where 0.5 was allowed and predicting no change gives 1.03", "least_change_taken_as_resolved": "0.65 eV"}}, "failed": {"barrier for electrons": "an error in a change of 1.63 eV, against a bar of 0.50 and 1.60 for predicting no change"}}, "known_limit": "Against 12 measured cases on GaN and SiC, ten of this method's conduction edges were within about 0.8 eV, as often high as low. MgO's was about 3 eV too low, and that of an oxide of Al and Ti 1.5 eV too high. So a change in the barrier for electrons between insulators was no better than predicting none. Where our DFT code holds a lanthanide's 4f shell in the core, it uses pslibrary's PAW files with an added f projector. That projector was set by agreement with VASP, so a repeat in VASP isn't wholly independent.", "caveats": ["The learned potential treated Pr as La. DFT has Pr with its 4f shell in the core, so the edges leave out any 4f levels.", "By our own rule, a cell is partly crystallised if its cations' strongest Bragg peak is over half a perfect crystal's. Glassy ones have 0.15 to 0.4 of it, and some lie between.", "The hybrid's gaps of these glasses can miss those of real films by about 2 eV either way. Silica's is 9.9 eV against a measured 8.9 (Afanas'ev and Stesmans, 2000), and MgO's barriers on GaN are 2.3 eV for holes and 0.1 for electrons, against a measured 1.2 and 2.8 (Supardan and colleagues, 2019)."], "against_photoemission": "This very pair wasn't compared. In the check's Al₂O₃ on 4H-SiC, the insulator's conduction edge over the channel's valence edge is 0.82 eV below one group's measured value, and the barrier for holes is 0.71 eV above one group's measured value. This design may miss by another amount.", "quench_ps": 13.8, "partly_crystallised": false, "strongest_bragg_peak_of_the_cations": 0.267, "barriers_ev": {"electrons": 1.107, "holes": 2.153}, "r2scan_gap_at_one_k_point_ev": 2.669, "largest_force_left_ev_angstrom": 0.115, "structure_from_learned_potential": {"lattice_angstrom": [[9.228, 5.328, 0.0], [-9.228, 5.328, 0.0], [0.0, 0.0, 44.482]], "sites_fractional": [["Si", 0.0011, 0.5039, 0.6142], ["Si", 0.1654, 0.8357, 0.6132], ["Si", 0.9989, 0.0024, 0.6154], ["Si", 0.167, 0.3384, 0.6167], ["Si", 0.331, 0.6722, 0.6168], ["Si", 0.3344, 0.1683, 0.6161], ["Si", 0.4996, 0.5016, 0.6176], ["Si", 0.6649, 0.8296, 0.6174], ["Si", 0.4997, 0.0034, 0.618], ["Si", 0.6726, 0.3394, 0.6182], ["Si", 0.8337, 0.6709, 0.6144], ["Si", 0.8366, 0.1688, 0.6175], ["C", 0.1663, 0.6691, 0.6006], ["C", 0.3348, 0.0021, 0.6016], ["C", 0.1674, 0.1704, 0.6025], ["C", 0.3346, 0.5045, 0.6031], ["C", 0.5015, 0.8369, 0.6035], ["C", 0.5026, 0.3361, 0.6033], ["C", 0.6653, 0.6662, 0.6017], ["C", 0.8306, 0.0001, 0.6027], ["C", 0.6685, 0.1694, 0.604], ["C", 0.8344, 0.5041, 0.6016], ["C", 0.9992, 0.8366, 0.6009], ["C", 0.9995, 0.3352, 0.6019], ["Si", 0.1668, 0.6668, 0.5587], ["Si", 0.3342, 0.0006, 0.5593], ["Si", 0.1669, 0.1675, 0.5597], ["Si", 0.3338, 0.5009, 0.5601], ["Si", 0.5005, 0.8342, 0.5602], ["Si", 0.5007, 0.334, 0.5602], ["Si", 0.6659, 0.6663, 0.5594], ["Si", 0.8323, 1.0, 0.5598], ["Si", 0.6668, 0.167, 0.5604], ["Si", 0.833, 0.5003, 0.5592], ["Si", 0.9995, 0.8338, 0.5587], ["Si", 0.9997, 0.3331, 0.5594], ["C", 0.1667, 0.5, 0.5454], ["C", 0.3333, 0.8333, 0.5454], ["C", 0.1667, 1.0, 0.5454], ["C", 0.3333, 0.3333, 0.5454], ["C", 0.5, 0.6667, 0.5454], ["C", 0.5, 0.1667, 0.5454], ["C", 0.6667, 0.5, 0.5454], ["C", 0.8333, 0.8333, 0.5454], ["C", 0.6667, 1.0, 0.5454], ["C", 0.8333, 0.3333, 0.5454], ["C", 0.0, 0.6667, 0.5454], ["C", 0.0, 0.1667, 0.5454], ["Si", 0.1667, 0.5, 0.5029], ["Si", 0.3333, 0.8333, 0.5029], ["Si", 0.1667, 1.0, 0.5029], ["Si", 0.3333, 0.3333, 0.5029], ["Si", 0.5, 0.6667, 0.5029], ["Si", 0.5, 0.1667, 0.5029], ["Si", 0.6667, 0.5, 0.5029], ["Si", 0.8333, 0.8333, 0.5029], ["Si", 0.6667, 1.0, 0.5029], ["Si", 0.8333, 0.3333, 0.5029], ["Si", 0.0, 0.6667, 0.5029], ["Si", 0.0, 0.1667, 0.5029], ["C", 0.1667, 0.6667, 0.4887], ["C", 0.3333, 0.0, 0.4887], ["C", 0.1667, 0.1667, 0.4887], ["C", 0.3333, 0.5, 0.4887], ["C", 0.5, 0.8333, 0.4887], ["C", 0.5, 0.3333, 0.4887], ["C", 0.6667, 0.6667, 0.4887], ["C", 0.8333, 0.0, 0.4887], ["C", 0.6667, 0.1667, 0.4887], ["C", 0.8333, 0.5, 0.4887], ["C", 0.0, 0.8333, 0.4887], ["C", 0.0, 0.3333, 0.4887], ["Si", 0.1667, 0.6667, 0.4462], ["Si", 0.3333, 0.0, 0.4462], ["Si", 0.1667, 0.1667, 0.4462], ["Si", 0.3333, 0.5, 0.4462], ["Si", 0.5, 0.8333, 0.4462], ["Si", 0.5, 0.3333, 0.4462], ["Si", 0.6667, 0.6667, 0.4462], ["Si", 0.8333, 0.0, 0.4462], ["Si", 0.6667, 0.1667, 0.4462], ["Si", 0.8333, 0.5, 0.4462], ["Si", 0.0, 0.8333, 0.4462], ["Si", 0.0, 0.3333, 0.4462], ["C", 1.0, 0.5, 0.4322], ["C", 0.1667, 0.8333, 0.4322], ["C", 0.0, 0.0, 0.4322], ["C", 0.1667, 0.3333, 0.4322], ["C", 0.3333, 0.6667, 0.4322], ["C", 0.3333, 0.1667, 0.4322], ["C", 0.5, 0.5, 0.4322], ["C", 0.6667, 0.8333, 0.4322], ["C", 0.5, 1.0, 0.4322], ["C", 0.6667, 0.3333, 0.4322], ["C", 0.8333, 0.6667, 0.4322], ["C", 0.8333, 0.1667, 0.4322], ["Si", 1.0, 0.5, 0.3897], ["Si", 0.1667, 0.8333, 0.3897], ["Si", 0.0, 0.0, 0.3897], ["Si", 0.1667, 0.3333, 0.3897], ["Si", 0.3333, 0.6667, 0.3897], ["Si", 0.3333, 0.1667, 0.3897], ["Si", 0.5, 0.5, 0.3897], ["Si", 0.6667, 0.8333, 0.3897], ["Si", 0.5, 1.0, 0.3897], ["Si", 0.6667, 0.3333, 0.3897], ["Si", 0.8333, 0.6667, 0.3897], ["Si", 0.8333, 0.1667, 0.3897], ["C", 0.1667, 0.6667, 0.3755], ["C", 0.3333, 0.0, 0.3755], ["C", 0.1667, 0.1667, 0.3755], ["C", 0.3333, 0.5, 0.3755], ["C", 0.5, 0.8333, 0.3755], ["C", 0.5, 0.3333, 0.3755], ["C", 0.6667, 0.6667, 0.3755], ["C", 0.8333, 0.0, 0.3755], ["C", 0.6667, 0.1667, 0.3755], ["C", 0.8333, 0.5, 0.3755], ["C", 0.0, 0.8333, 0.3755], ["C", 0.0, 0.3333, 0.3755], ["H", 0.1667, 0.6667, 0.3514], ["H", 0.3333, 0.0, 0.3514], ["H", 0.1667, 0.1667, 0.3514], ["H", 0.3333, 0.5, 0.3514], ["H", 0.5, 0.8333, 0.3514], ["H", 0.5, 0.3333, 0.3514], ["H", 0.6667, 0.6667, 0.3514], ["H", 0.8333, 0.0, 0.3514], ["H", 0.6667, 0.1667, 0.3514], ["H", 0.8333, 0.5, 0.3514], ["H", 0.0, 0.8333, 0.3514], ["H", 0.0, 0.3333, 0.3514], ["Si", 0.002, 0.5017, 0.0007], ["Si", 0.1656, 0.8332, 0.9998], ["Si", 0.0011, 0.0021, 0.0001], ["Si", 0.1649, 0.3318, 0.9998], ["Si", 0.3351, 0.6658, 0.0008], ["Si", 0.3291, 0.1645, 0.0008], ["Si", 0.4962, 0.4998, 0.9987], ["Si", 0.6682, 0.8385, 0.0009], ["Si", 0.4992, 0.0013, 0.0002], ["Si", 0.6658, 0.3355, 0.0016], ["Si", 0.8332, 0.6685, 0.9998], ["Si", 0.835, 0.1713, 0.0009], ["C", 0.1683, 0.6677, 0.014], ["C", 0.3332, 0.9999, 0.0139], ["C", 0.1655, 0.1672, 0.0148], ["C", 0.3315, 0.4983, 0.0142], ["C", 0.5, 0.8353, 0.0142], ["C", 0.4976, 0.3337, 0.0136], ["C", 0.6653, 0.6679, 0.0129], ["C", 0.8351, 0.0034, 0.0145], ["C", 0.6656, 0.1676, 0.0143], ["C", 0.8342, 0.5024, 0.0145], ["C", 0.9991, 0.8341, 0.0137], ["C", 0.0011, 0.3354, 0.0141], ["Si", 0.1669, 0.6668, 0.0566], ["Si", 0.3334, 0.9999, 0.0567], ["Si", 0.1664, 0.1668, 0.0569], ["Si", 0.3329, 0.4993, 0.0566], ["Si", 0.4999, 0.8338, 0.0568], ["Si", 0.4993, 0.3336, 0.0565], ["Si", 0.6663, 0.6668, 0.0562], ["Si", 0.8339, 0.0006, 0.0568], ["Si", 0.6663, 0.1665, 0.0569], ["Si", 0.8337, 0.5007, 0.0569], ["Si", 0.9997, 0.8334, 0.0565], ["Si", 0.0004, 0.3337, 0.0568], ["C", 0.1667, 0.5, 0.0706], ["C", 0.3333, 0.8333, 0.0706], ["C", 0.1667, 1.0, 0.0706], ["C", 0.3333, 0.3333, 0.0706], ["C", 0.5, 0.6667, 0.0706], ["C", 0.5, 0.1667, 0.0706], ["C", 0.6667, 0.5, 0.0706], ["C", 0.8333, 0.8333, 0.0706], ["C", 0.6667, 1.0, 0.0706], ["C", 0.8333, 0.3333, 0.0706], ["C", 0.0, 0.6667, 0.0706], ["C", 0.0, 0.1667, 0.0706], ["Si", 0.1667, 0.5, 0.1132], ["Si", 0.3333, 0.8333, 0.1132], ["Si", 0.1667, 1.0, 0.1132], ["Si", 0.3333, 0.3333, 0.1132], ["Si", 0.5, 0.6667, 0.1132], ["Si", 0.5, 0.1667, 0.1132], ["Si", 0.6667, 0.5, 0.1132], ["Si", 0.8333, 0.8333, 0.1132], ["Si", 0.6667, 1.0, 0.1132], ["Si", 0.8333, 0.3333, 0.1132], ["Si", 0.0, 0.6667, 0.1132], ["Si", 0.0, 0.1667, 0.1132], ["C", 0.1667, 0.6667, 0.1274], ["C", 0.3333, 0.0, 0.1274], ["C", 0.1667, 0.1667, 0.1274], ["C", 0.3333, 0.5, 0.1274], ["C", 0.5, 0.8333, 0.1274], ["C", 0.5, 0.3333, 0.1274], ["C", 0.6667, 0.6667, 0.1274], ["C", 0.8333, 0.0, 0.1274], ["C", 0.6667, 0.1667, 0.1274], ["C", 0.8333, 0.5, 0.1274], ["C", 0.0, 0.8333, 0.1274], ["C", 0.0, 0.3333, 0.1274], ["Si", 0.1667, 0.6667, 0.1698], ["Si", 0.3333, 0.0, 0.1698], ["Si", 0.1667, 0.1667, 0.1698], ["Si", 0.3333, 0.5, 0.1698], ["Si", 0.5, 0.8333, 0.1698], ["Si", 0.5, 0.3333, 0.1698], ["Si", 0.6667, 0.6667, 0.1698], ["Si", 0.8333, 0.0, 0.1698], ["Si", 0.6667, 0.1667, 0.1698], ["Si", 0.8333, 0.5, 0.1698], ["Si", 0.0, 0.8333, 0.1698], ["Si", 0.0, 0.3333, 0.1698], ["C", 1.0, 0.5, 0.1838], ["C", 0.1667, 0.8333, 0.1838], ["C", 0.0, 0.0, 0.1838], ["C", 0.1667, 0.3333, 0.1838], ["C", 0.3333, 0.6667, 0.1838], ["C", 0.3333, 0.1667, 0.1838], ["C", 0.5, 0.5, 0.1838], ["C", 0.6667, 0.8333, 0.1838], ["C", 0.5, 1.0, 0.1838], ["C", 0.6667, 0.3333, 0.1838], ["C", 0.8333, 0.6667, 0.1838], ["C", 0.8333, 0.1667, 0.1838], ["Si", 1.0, 0.5, 0.2264], ["Si", 0.1667, 0.8333, 0.2264], ["Si", 0.0, 0.0, 0.2264], ["Si", 0.1667, 0.3333, 0.2264], ["Si", 0.3333, 0.6667, 0.2264], ["Si", 0.3333, 0.1667, 0.2264], ["Si", 0.5, 0.5, 0.2264], ["Si", 0.6667, 0.8333, 0.2264], ["Si", 0.5, 1.0, 0.2264], ["Si", 0.6667, 0.3333, 0.2264], ["Si", 0.8333, 0.6667, 0.2264], ["Si", 0.8333, 0.1667, 0.2264], ["C", 0.1667, 0.6667, 0.2406], ["C", 0.3333, 0.0, 0.2406], ["C", 0.1667, 0.1667, 0.2406], ["C", 0.3333, 0.5, 0.2406], ["C", 0.5, 0.8333, 0.2406], ["C", 0.5, 0.3333, 0.2406], ["C", 0.6667, 0.6667, 0.2406], ["C", 0.8333, 0.0, 0.2406], ["C", 0.6667, 0.1667, 0.2406], ["C", 0.8333, 0.5, 0.2406], ["C", 0.0, 0.8333, 0.2406], ["C", 0.0, 0.3333, 0.2406], ["H", 0.1667, 0.6667, 0.2646], ["H", 0.3333, 0.0, 0.2646], ["H", 0.1667, 0.1667, 0.2646], ["H", 0.3333, 0.5, 0.2646], ["H", 0.5, 0.8333, 0.2646], ["H", 0.5, 0.3333, 0.2646], ["H", 0.6667, 0.6667, 0.2646], ["H", 0.8333, 0.0, 0.2646], ["H", 0.6667, 0.1667, 0.2646], ["H", 0.8333, 0.5, 0.2646], ["H", 0.0, 0.8333, 0.2646], ["H", 0.0, 0.3333, 0.2646], ["O", 0.618, 0.2187, 0.8389], ["O", 0.8054, 0.2502, 0.763], ["O", 0.8576, 0.1732, 0.655], ["Pr", 0.4952, 0.2242, 0.924], ["O", 0.1917, 0.3955, 0.7513], ["O", 0.009, 0.9113, 0.7959], ["O", 0.6753, 0.3498, 0.9646], ["Al", 0.0289, 0.362, 0.6775], ["O", 0.0057, 0.511, 0.6516], ["O", 0.3118, 0.1548, 0.9641], ["O", 0.3104, 0.158, 0.8604], ["O", 0.1664, 0.9922, 0.6932], ["Al", 0.2092, 0.2081, 0.8844], ["O", 0.96, 0.6019, 0.7792], ["O", 0.1687, 0.832, 0.9636], ["O", 0.6287, 0.703, 0.7104], ["O", 0.3352, 0.1577, 0.6525], ["O", 0.3157, 0.2834, 0.9165], ["O", 0.8338, 0.677, 0.6527], ["Pr", 0.3731, 0.852, 0.781], ["O", 0.0111, 0.0128, 0.9632], ["Al", 0.3146, 0.8947, 0.8639], ["Al", 0.4033, 0.6403, 0.8816], ["O", 0.1626, 0.5333, 0.6972], ["O", 0.2776, 0.934, 0.8274], ["Pr", 0.6549, 0.035, 0.8552], ["Al", 0.894, 0.0484, 0.681], ["O", 0.8861, 0.2632, 0.8672], ["O", 0.7972, 0.9739, 0.7609], ["Al", 0.9927, 0.2355, 0.8407], ["Al", 0.16, 0.6807, 0.6759], ["O", 0.4053, 0.7913, 0.8643], ["Pr", 0.4681, 0.7899, 0.6985], ["O", 0.4845, 0.4993, 0.9621], ["Al", 0.3696, 0.5211, 0.7612], ["O", 0.9024, 0.898, 0.701], ["Al", 0.6666, 0.6482, 0.673], ["O", 0.8783, 0.0489, 0.8331], ["Al", 0.6748, 0.0179, 0.9477], ["O", 0.3463, 0.6625, 0.964], ["O", 0.4199, 0.1241, 0.7076], ["Pr", 0.8334, 0.3922, 0.8097], ["Al", 0.2502, 0.0059, 0.7283], ["O", 0.5114, 0.0053, 0.9619], ["Al", 0.5009, 0.2777, 0.85], ["O", 0.0161, 0.3367, 0.8088], ["Al", 0.1682, 0.1712, 0.9443], ["O", 0.497, 0.4758, 0.7484], ["O", 0.1577, 0.8359, 0.6504], ["Al", 0.8369, 0.5013, 0.9498], ["O", 0.815, 0.7287, 0.7507], ["O", 0.1998, 0.1905, 0.8107], ["O", 0.3137, 0.6886, 0.6526], ["Al", 0.9855, 0.7729, 0.7686], ["O", 0.2222, 0.1452, 0.742], ["O", 0.7281, 0.9895, 0.7034], ["O", 0.0133, 0.9046, 0.8508], ["Pr", 0.2847, 0.7935, 0.9276], ["Al", 0.7743, 0.504, 0.8836], ["Al", 0.8452, 0.5093, 0.6778], ["O", 0.8255, 0.171, 0.9638], ["O", 0.157, 0.3176, 0.9626], ["Al", 0.8748, 0.888, 0.8234], ["O", 0.7048, 0.5213, 0.6993], ["O", 0.8329, 0.6574, 0.9624], ["O", 0.9909, 0.4983, 0.9636], ["O", 0.381, 0.6852, 0.75], ["Al", 0.0072, 0.8465, 0.6777], ["O", 0.888, 0.5649, 0.8515], ["Pr", 0.9771, 0.3135, 0.9147], ["O", 0.6013, 0.9898, 0.8031], ["Al", 0.6637, 0.5815, 0.7323], ["O", 0.734, 0.0299, 0.9113], ["O", 0.1512, 0.785, 0.8834], ["O", 0.9866, 0.9892, 0.6521], ["Pr", 0.0493, 0.1634, 0.7674], ["Al", 0.7759, 0.8682, 0.7287], ["Pr", 0.8217, 0.8565, 0.9223], ["O", 0.676, 0.864, 0.964], ["O", 0.8292, 0.4347, 0.9137], ["Al", 0.4015, 0.5674, 0.9378], ["O", 0.4218, 0.532, 0.8556], ["Al", 0.5421, 0.5822, 0.8245], ["O", 0.163, 0.3043, 0.8588], ["Pr", 0.0404, 0.4912, 0.7416], ["O", 0.1606, 0.3451, 0.6532], ["O", 0.534, 0.6924, 0.9116], ["Pr", 0.6573, 0.1712, 0.701], ["Pr", 0.2808, 0.2728, 0.6968], ["O", 0.4243, 0.0133, 0.8941], ["O", 0.5388, 0.9948, 0.7445], ["O", 0.0549, 0.1148, 0.9092], ["Al", 0.3248, 0.0026, 0.6739], ["O", 0.999, 0.6774, 0.6932], ["O", 0.8474, 0.6897, 0.8952], ["Al", 0.9867, 0.7425, 0.8672], ["O", 0.7032, 0.3587, 0.6543], ["O", 0.2608, 0.5458, 0.9099], ["Al", 0.3035, 0.3696, 0.8274], ["O", 0.4968, 0.395, 0.8232], ["O", 0.5083, 0.5096, 0.6548], ["Al", 0.6934, 0.0596, 0.7682], ["O", 0.2892, 0.8424, 0.6979], ["O", 0.1713, 0.864, 0.7551], ["O", 0.8817, 0.3816, 0.6994], ["O", 0.3811, 0.5289, 0.8013], ["O", 0.5895, 0.3831, 0.8824], ["O", 0.0243, 0.2129, 0.7009], ["Al", 0.1715, 0.0211, 0.8253], ["O", 0.661, 0.8039, 0.6541], ["O", 0.4873, 0.009, 0.6553], ["O", 0.7074, 0.7348, 0.8262]]}, "structure_after_r2scan": {"lattice_angstrom": [[9.228, 5.328, 0.0], [-9.228, 5.328, 0.0], [0.0, 0.0, 44.482]], "sites_fractional": [["Si", 0.9984, 0.4998, 0.6141], ["Si", 0.1634, 0.8323, 0.6132], ["Si", 0.9971, 0.9995, 0.6153], ["Si", 0.1656, 0.335, 0.6167], ["Si", 0.3287, 0.6684, 0.6164], ["Si", 0.3317, 0.1651, 0.6165], ["Si", 0.498, 0.4992, 0.6173], ["Si", 0.6632, 0.8268, 0.617], ["Si", 0.4974, 0.0003, 0.6177], ["Si", 0.67, 0.3354, 0.6178], ["Si", 0.8323, 0.6682, 0.614], ["Si", 0.8343, 0.1655, 0.6171], ["C", 0.1639, 0.6659, 0.6006], ["C", 0.3327, 0.9993, 0.6016], ["C", 0.1657, 0.1676, 0.6025], ["C", 0.3327, 0.5016, 0.6029], ["C", 0.4994, 0.8341, 0.6034], ["C", 0.5001, 0.3329, 0.6034], ["C", 0.6642, 0.664, 0.6014], ["C", 0.8292, 0.9976, 0.6025], ["C", 0.6663, 0.1661, 0.6038], ["C", 0.8326, 0.5013, 0.6015], ["C", 0.9981, 0.8343, 0.6008], ["C", 0.998, 0.3324, 0.6018], ["Si", 0.1663, 0.6662, 0.5588], ["Si", 0.3338, 0.0001, 0.5594], ["Si", 0.1666, 0.1671, 0.5599], ["Si", 0.3334, 0.5003, 0.5601], ["Si", 0.5002, 0.8337, 0.5602], ["Si", 0.5002, 0.3334, 0.5603], ["Si", 0.6658, 0.6659, 0.5593], ["Si", 0.832, 0.9995, 0.5598], ["Si", 0.6664, 0.1663, 0.5604], ["Si", 0.8327, 0.4999, 0.5592], ["Si", 0.9995, 0.8335, 0.5588], ["Si", 0.9995, 0.3327, 0.5595], ["C", 0.1667, 0.5, 0.5454], ["C", 0.3333, 0.8333, 0.5454], ["C", 0.1667, 1.0, 0.5454], ["C", 0.3333, 0.3333, 0.5454], ["C", 0.5, 0.6667, 0.5454], ["C", 0.5, 0.1667, 0.5454], ["C", 0.6667, 0.5, 0.5454], ["C", 0.8333, 0.8333, 0.5454], ["C", 0.6667, 1.0, 0.5454], ["C", 0.8333, 0.3333, 0.5454], ["C", 0.0, 0.6667, 0.5454], ["C", 0.0, 0.1667, 0.5454], ["Si", 0.1667, 0.5, 0.5029], ["Si", 0.3333, 0.8333, 0.5029], ["Si", 0.1667, 1.0, 0.5029], ["Si", 0.3333, 0.3333, 0.5029], ["Si", 0.5, 0.6667, 0.5029], ["Si", 0.5, 0.1667, 0.5029], ["Si", 0.6667, 0.5, 0.5029], ["Si", 0.8333, 0.8333, 0.5029], ["Si", 0.6667, 1.0, 0.5029], ["Si", 0.8333, 0.3333, 0.5029], ["Si", 0.0, 0.6667, 0.5029], ["Si", 0.0, 0.1667, 0.5029], ["C", 0.1667, 0.6667, 0.4887], ["C", 0.3333, 0.0, 0.4887], ["C", 0.1667, 0.1667, 0.4887], ["C", 0.3333, 0.5, 0.4887], ["C", 0.5, 0.8333, 0.4887], ["C", 0.5, 0.3333, 0.4887], ["C", 0.6667, 0.6667, 0.4887], ["C", 0.8333, 0.0, 0.4887], ["C", 0.6667, 0.1667, 0.4887], ["C", 0.8333, 0.5, 0.4887], ["C", 0.0, 0.8333, 0.4887], ["C", 0.0, 0.3333, 0.4887], ["Si", 0.1667, 0.6667, 0.4462], ["Si", 0.3333, 0.0, 0.4462], ["Si", 0.1667, 0.1667, 0.4462], ["Si", 0.3333, 0.5, 0.4462], ["Si", 0.5, 0.8333, 0.4462], ["Si", 0.5, 0.3333, 0.4462], ["Si", 0.6667, 0.6667, 0.4462], ["Si", 0.8333, 0.0, 0.4462], ["Si", 0.6667, 0.1667, 0.4462], ["Si", 0.8333, 0.5, 0.4462], ["Si", 0.0, 0.8333, 0.4462], ["Si", 0.0, 0.3333, 0.4462], ["C", 1.0, 0.5, 0.4322], ["C", 0.1667, 0.8333, 0.4322], ["C", 0.0, 0.0, 0.4322], ["C", 0.1667, 0.3333, 0.4322], ["C", 0.3333, 0.6667, 0.4322], ["C", 0.3333, 0.1667, 0.4322], ["C", 0.5, 0.5, 0.4322], ["C", 0.6667, 0.8333, 0.4322], ["C", 0.5, 1.0, 0.4322], ["C", 0.6667, 0.3333, 0.4322], ["C", 0.8333, 0.6667, 0.4322], ["C", 0.8333, 0.1667, 0.4322], ["Si", 1.0, 0.5, 0.3897], ["Si", 0.1667, 0.8333, 0.3897], ["Si", 0.0, 0.0, 0.3897], ["Si", 0.1667, 0.3333, 0.3897], ["Si", 0.3333, 0.6667, 0.3897], ["Si", 0.3333, 0.1667, 0.3897], ["Si", 0.5, 0.5, 0.3897], ["Si", 0.6667, 0.8333, 0.3897], ["Si", 0.5, 1.0, 0.3897], ["Si", 0.6667, 0.3333, 0.3897], ["Si", 0.8333, 0.6667, 0.3897], ["Si", 0.8333, 0.1667, 0.3897], ["C", 0.1667, 0.6667, 0.3755], ["C", 0.3333, 0.0, 0.3755], ["C", 0.1667, 0.1667, 0.3755], ["C", 0.3333, 0.5, 0.3755], ["C", 0.5, 0.8333, 0.3755], ["C", 0.5, 0.3333, 0.3755], ["C", 0.6667, 0.6667, 0.3755], ["C", 0.8333, 0.0, 0.3755], ["C", 0.6667, 0.1667, 0.3755], ["C", 0.8333, 0.5, 0.3755], ["C", 0.0, 0.8333, 0.3755], ["C", 0.0, 0.3333, 0.3755], ["H", 0.1667, 0.6667, 0.3514], ["H", 0.3333, 0.0, 0.3514], ["H", 0.1667, 0.1667, 0.3514], ["H", 0.3333, 0.5, 0.3514], ["H", 0.5, 0.8333, 0.3514], ["H", 0.5, 0.3333, 0.3514], ["H", 0.6667, 0.6667, 0.3514], ["H", 0.8333, 0.0, 0.3514], ["H", 0.6667, 0.1667, 0.3514], ["H", 0.8333, 0.5, 0.3514], ["H", 0.0, 0.8333, 0.3514], ["H", 0.0, 0.3333, 0.3514], ["Si", 0.0042, 0.5002, 0.0006], ["Si", 0.168, 0.8323, 0.9988], ["Si", 0.0023, 0.0007, 0.001], ["Si", 0.1655, 0.3297, 0.9993], ["Si", 0.3352, 0.664, 0.0003], ["Si", 0.3319, 0.1631, 0.001], ["Si", 0.4968, 0.499, 0.998], ["Si", 0.6696, 0.8367, 0.0004], ["Si", 0.502, 0.0001, 0.9997], ["Si", 0.6676, 0.3351, 0.0013], ["Si", 0.8351, 0.6677, 0.9998], ["Si", 0.836, 0.1699, 0.0002], ["C", 0.1693, 0.6667, 0.0138], ["C", 0.3354, 0.9985, 0.0138], ["C", 0.1678, 0.1667, 0.0149], ["C", 0.3318, 0.4968, 0.0139], ["C", 0.501, 0.8335, 0.0139], ["C", 0.4995, 0.3336, 0.0134], ["C", 0.6665, 0.6665, 0.0126], ["C", 0.8356, 0.0024, 0.0144], ["C", 0.6673, 0.1673, 0.014], ["C", 0.836, 0.5014, 0.0144], ["C", 0.0011, 0.8329, 0.0138], ["C", 0.0021, 0.3335, 0.0139], ["Si", 0.1671, 0.6667, 0.0564], ["Si", 0.3338, 0.9993, 0.0564], ["Si", 0.1669, 0.167, 0.0569], ["Si", 0.3327, 0.4989, 0.0563], ["Si", 0.4999, 0.8334, 0.0565], ["Si", 0.4995, 0.3336, 0.0563], ["Si", 0.6664, 0.6665, 0.056], ["Si", 0.8338, 0.0006, 0.0567], ["Si", 0.6665, 0.1664, 0.0566], ["Si", 0.834, 0.5006, 0.0568], ["Si", 0.0001, 0.833, 0.0564], ["Si", 0.0006, 0.3332, 0.0566], ["C", 0.1667, 0.5, 0.0706], ["C", 0.3333, 0.8333, 0.0706], ["C", 0.1667, 1.0, 0.0706], ["C", 0.3333, 0.3333, 0.0706], ["C", 0.5, 0.6667, 0.0706], ["C", 0.5, 0.1667, 0.0706], ["C", 0.6667, 0.5, 0.0706], ["C", 0.8333, 0.8333, 0.0706], ["C", 0.6667, 1.0, 0.0706], ["C", 0.8333, 0.3333, 0.0706], ["C", 0.0, 0.6667, 0.0706], ["C", 0.0, 0.1667, 0.0706], ["Si", 0.1667, 0.5, 0.1132], ["Si", 0.3333, 0.8333, 0.1132], ["Si", 0.1667, 1.0, 0.1132], ["Si", 0.3333, 0.3333, 0.1132], ["Si", 0.5, 0.6667, 0.1132], ["Si", 0.5, 0.1667, 0.1132], ["Si", 0.6667, 0.5, 0.1132], ["Si", 0.8333, 0.8333, 0.1132], ["Si", 0.6667, 1.0, 0.1132], ["Si", 0.8333, 0.3333, 0.1132], ["Si", 0.0, 0.6667, 0.1132], ["Si", 0.0, 0.1667, 0.1132], ["C", 0.1667, 0.6667, 0.1274], ["C", 0.3333, 0.0, 0.1274], ["C", 0.1667, 0.1667, 0.1274], ["C", 0.3333, 0.5, 0.1274], ["C", 0.5, 0.8333, 0.1274], ["C", 0.5, 0.3333, 0.1274], ["C", 0.6667, 0.6667, 0.1274], ["C", 0.8333, 0.0, 0.1274], ["C", 0.6667, 0.1667, 0.1274], ["C", 0.8333, 0.5, 0.1274], ["C", 0.0, 0.8333, 0.1274], ["C", 0.0, 0.3333, 0.1274], ["Si", 0.1667, 0.6667, 0.1698], ["Si", 0.3333, 0.0, 0.1698], ["Si", 0.1667, 0.1667, 0.1698], ["Si", 0.3333, 0.5, 0.1698], ["Si", 0.5, 0.8333, 0.1698], ["Si", 0.5, 0.3333, 0.1698], ["Si", 0.6667, 0.6667, 0.1698], ["Si", 0.8333, 0.0, 0.1698], ["Si", 0.6667, 0.1667, 0.1698], ["Si", 0.8333, 0.5, 0.1698], ["Si", 0.0, 0.8333, 0.1698], ["Si", 0.0, 0.3333, 0.1698], ["C", 1.0, 0.5, 0.1838], ["C", 0.1667, 0.8333, 0.1838], ["C", 0.0, 0.0, 0.1838], ["C", 0.1667, 0.3333, 0.1838], ["C", 0.3333, 0.6667, 0.1838], ["C", 0.3333, 0.1667, 0.1838], ["C", 0.5, 0.5, 0.1838], ["C", 0.6667, 0.8333, 0.1838], ["C", 0.5, 1.0, 0.1838], ["C", 0.6667, 0.3333, 0.1838], ["C", 0.8333, 0.6667, 0.1838], ["C", 0.8333, 0.1667, 0.1838], ["Si", 1.0, 0.5, 0.2264], ["Si", 0.1667, 0.8333, 0.2264], ["Si", 0.0, 0.0, 0.2264], ["Si", 0.1667, 0.3333, 0.2264], ["Si", 0.3333, 0.6667, 0.2264], ["Si", 0.3333, 0.1667, 0.2264], ["Si", 0.5, 0.5, 0.2264], ["Si", 0.6667, 0.8333, 0.2264], ["Si", 0.5, 1.0, 0.2264], ["Si", 0.6667, 0.3333, 0.2264], ["Si", 0.8333, 0.6667, 0.2264], ["Si", 0.8333, 0.1667, 0.2264], ["C", 0.1667, 0.6667, 0.2406], ["C", 0.3333, 0.0, 0.2406], ["C", 0.1667, 0.1667, 0.2406], ["C", 0.3333, 0.5, 0.2406], ["C", 0.5, 0.8333, 0.2406], ["C", 0.5, 0.3333, 0.2406], ["C", 0.6667, 0.6667, 0.2406], ["C", 0.8333, 0.0, 0.2406], ["C", 0.6667, 0.1667, 0.2406], ["C", 0.8333, 0.5, 0.2406], ["C", 0.0, 0.8333, 0.2406], ["C", 0.0, 0.3333, 0.2406], ["H", 0.1667, 0.6667, 0.2646], ["H", 0.3333, 0.0, 0.2646], ["H", 0.1667, 0.1667, 0.2646], ["H", 0.3333, 0.5, 0.2646], ["H", 0.5, 0.8333, 0.2646], ["H", 0.5, 0.3333, 0.2646], ["H", 0.6667, 0.6667, 0.2646], ["H", 0.8333, 0.0, 0.2646], ["H", 0.6667, 0.1667, 0.2646], ["H", 0.8333, 0.5, 0.2646], ["H", 0.0, 0.8333, 0.2646], ["H", 0.0, 0.3333, 0.2646], ["O", 0.638, 0.2289, 0.8386], ["O", 0.8416, 0.2418, 0.7714], ["O", 0.8531, 0.1671, 0.6546], ["Pr", 0.5038, 0.2328, 0.925], ["O", 0.1794, 0.3808, 0.7496], ["O", 0.989, 0.8846, 0.7941], ["O", 0.6795, 0.3517, 0.9643], ["Al", 0.0233, 0.3498, 0.6772], ["O", 0.9994, 0.5026, 0.6516], ["O", 0.3174, 0.1528, 0.9642], ["O", 0.3367, 0.1291, 0.8667], ["O", 0.1567, 0.98, 0.6935], ["Al", 0.2193, 0.1766, 0.8859], ["O", 0.9584, 0.5819, 0.7806], ["O", 0.1735, 0.8303, 0.9627], ["O", 0.6222, 0.6937, 0.71], ["O", 0.3286, 0.1502, 0.6529], ["O", 0.3169, 0.2811, 0.917], ["O", 0.8332, 0.6747, 0.6521], ["Pr", 0.3781, 0.8496, 0.7804], ["O", 0.0137, 0.0113, 0.9643], ["Al", 0.3245, 0.9347, 0.8661], ["Al", 0.3852, 0.642, 0.8803], ["O", 0.1556, 0.5223, 0.6965], ["O", 0.2727, 0.9228, 0.8263], ["Pr", 0.6554, 0.0295, 0.8573], ["Al", 0.8857, 0.0369, 0.6806], ["O", 0.8986, 0.2572, 0.8667], ["O", 0.7944, 0.9616, 0.7607], ["Al", 0.0014, 0.206, 0.8445], ["Al", 0.1542, 0.6718, 0.6762], ["O", 0.3985, 0.8063, 0.8669], ["Pr", 0.4613, 0.7742, 0.696], ["O", 0.4827, 0.4975, 0.9614], ["Al", 0.3591, 0.5079, 0.7579], ["O", 0.8901, 0.8829, 0.7002], ["Al", 0.6665, 0.6447, 0.6726], ["O", 0.87, 0.0311, 0.8327], ["Al", 0.6811, 0.0137, 0.9463], ["O", 0.3432, 0.6575, 0.9635], ["O", 0.4097, 0.1134, 0.7077], ["Pr", 0.8767, 0.3891, 0.8162], ["Al", 0.2387, 0.989, 0.7286], ["O", 0.5182, 0.0035, 0.9614], ["Al", 0.51, 0.2744, 0.851], ["O", 0.0795, 0.3349, 0.8151], ["Al", 0.1731, 0.1633, 0.9448], ["O", 0.4675, 0.449, 0.7395], ["O", 0.1542, 0.8292, 0.6504], ["Al", 0.8432, 0.5017, 0.95], ["O", 0.8015, 0.7021, 0.7501], ["O", 0.1909, 0.1618, 0.8117], ["O", 0.3093, 0.682, 0.6524], ["Al", 0.9726, 0.7467, 0.768], ["O", 0.205, 0.1224, 0.7433], ["O", 0.7168, 0.9773, 0.7026], ["O", 0.0069, 0.8891, 0.8486], ["Pr", 0.3083, 0.8063, 0.9273], ["Al", 0.7856, 0.5042, 0.8842], ["Al", 0.8401, 0.498, 0.6777], ["O", 0.8282, 0.1693, 0.9629], ["O", 0.1565, 0.3117, 0.9618], ["Al", 0.8592, 0.8646, 0.8233], ["O", 0.7002, 0.5144, 0.6975], ["O", 0.8374, 0.6572, 0.9623], ["O", 0.9936, 0.4937, 0.9635], ["O", 0.3775, 0.6773, 0.748], ["Al", 0.9994, 0.8357, 0.6773], ["O", 0.9132, 0.5669, 0.8543], ["Pr", 0.9938, 0.3259, 0.9166], ["O", 0.6005, 0.9748, 0.805], ["Al", 0.6483, 0.5633, 0.7304], ["O", 0.7479, 0.0188, 0.9106], ["O", 0.1654, 0.8214, 0.8875], ["O", 0.9819, 0.9823, 0.6519], ["Pr", 0.043, 0.1536, 0.77], ["Al", 0.7677, 0.856, 0.7285], ["Pr", 0.8433, 0.8603, 0.925], ["O", 0.6804, 0.8609, 0.9636], ["O", 0.8395, 0.4325, 0.9141], ["Al", 0.392, 0.5589, 0.937], ["O", 0.3844, 0.5385, 0.8511], ["Al", 0.5208, 0.5651, 0.8248], ["O", 0.1685, 0.2691, 0.8621], ["Pr", 0.0296, 0.4734, 0.741], ["O", 0.1581, 0.3387, 0.6531], ["O", 0.5123, 0.6867, 0.9104], ["Pr", 0.6443, 0.1546, 0.6985], ["Pr", 0.2721, 0.2597, 0.6989], ["O", 0.4612, 0.0265, 0.8982], ["O", 0.5516, 0.0122, 0.747], ["O", 0.067, 0.0777, 0.9102], ["Al", 0.3162, 0.9935, 0.6741], ["O", 0.993, 0.667, 0.6931], ["O", 0.8525, 0.6871, 0.8959], ["Al", 0.9989, 0.7467, 0.8696], ["O", 0.7001, 0.3502, 0.6539], ["O", 0.2413, 0.5382, 0.9096], ["Al", 0.2711, 0.3568, 0.8255], ["O", 0.4669, 0.3776, 0.8283], ["O", 0.5077, 0.5093, 0.6542], ["Al", 0.7002, 0.0547, 0.7713], ["O", 0.2857, 0.8346, 0.6981], ["O", 0.1614, 0.8442, 0.7552], ["O", 0.8699, 0.3669, 0.7], ["O", 0.3818, 0.5092, 0.7968], ["O", 0.6011, 0.3858, 0.8828], ["O", 0.0162, 0.2002, 0.7002], ["Al", 0.1492, 0.9842, 0.8194], ["O", 0.6585, 0.8008, 0.6537], ["O", 0.4831, 0.0031, 0.6553], ["O", 0.6929, 0.7113, 0.8265]]}, "definitions": "The barrier for holes is the channel's valence edge less the insulator's, and that for electrons is the insulator's conduction edge less the channel's. By our own rule, the glass's valence edge passes over one filled level for every 20 anions, which in oxides usually puts it 0.2 to 0.7 eV under the highest, and with nitrogen can put it further. Its conduction edge passes over up to as many empty levels that are spread over fewer than ten atoms.", "run_times": ["r²SCAN and HSE06 on the channel's crystal in our DFT code (8 atoms): 8 s on 16 vCPUs (Intel Xeon).", "melt, quench and vibrations of the glass with PET-MAD, 6 runs (110 atoms): 1,862 to 3,387 s each on 4 vCPUs (AMD EPYC).", "r²SCAN relaxation of the glass in our DFT code, 6 runs (110 atoms): 155 to 462 s each on 16 vCPUs (AMD EPYC, Intel Xeon).", "levels of the glass in our DFT code, once with HSE06 and twice with dielectric-dependent PBE0, 6 runs (110 atoms): 169 to 486 s each on 16 vCPUs (AMD EPYC, Intel Xeon).", "melt and quench of the insulator on the channel with PET-MAD, 10 runs (280 atoms): 655 to 1,604 s each on 16 vCPUs (AMD EPYC, Intel Xeon).", "r²SCAN relaxation of the stack in our DFT code, 10 runs (376 atoms): 203 to 529 s each on 16 vCPUs (Intel Xeon)."]}